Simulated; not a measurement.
{"formula": "Mg2CdSb2", "space_group": "P3m1", "property": "Mössbauer parameters", "of": {"nucleus": "121Sb"}, "method": {"name": "r²SCAN+rVV10", "program": "dft", "known_error": "These runs use's own PAW data, which differ from the ground state's."}, "notes": ["The parameters are for atoms at rest. Velocities are for the γ ray of 37.13 keV. The coupling is eQVzz, for the ground level's tabulated quadrupole moment Q of −543 mb (Stone, IAEA, INDC(NDS)-0833, 2021). A site's number counts its element's sites in the structure's order.", "Spin–orbit coupling is left out, which can move the gradients at and beside Sb. In our tests it moved some heavy elements' by next to nothing, and Bi's in Bi₂Se₃ by over half.", "The remaining notes are on the crystal's structure and ground state.", "With spin–orbit coupling a gap in r²SCAN+rVV10 is usually too narrow, so it needn't be nearer the real one than the gap without."], "caution": "The crystal's structure or ground state is in some doubt; see the notes after the results.", "structure": {"cell": {"a": 4.539, "c": 7.304}, "sites": [["Mg", "1a", 0, 0, 0], ["Mg", "1b", "1/3", "2/3", 0.3679], ["Cd", "1c", "2/3", "1/3", 0.7516], ["Sb", "1a", 0, 0, 0.5951], ["Sb", "1c", "2/3", "1/3", 0.1526]], "relaxed_in": "r²SCAN+rVV10", "starting_structure": "a calculated one, made by putting other elements into a structure from the Materials Project or the Crystallography Open Database and relaxing it with the learned potential PET-OMat"}, "values": {"sites": {"Sb1": {"isomer_shift_mm_per_s": 0.67, "quadrupole_coupling_mm_per_s": 0.37, "Vzz_1e21_V_per_m2": -0.84, "asymmetry": 0, "Vzz_axis": "along c (towards a neighbouring Mg)"}, "Sb2": {"isomer_shift_mm_per_s": 1.0, "quadrupole_coupling_mm_per_s": -6.11, "Vzz_1e21_V_per_m2": 13.9, "asymmetry": 0, "Vzz_axis": "along c (towards a neighbouring Cd)"}}, "mean_isomer_shift_mm_per_s": 0.84}, "ground_state": {"method": "r²SCAN+rVV10", "program": "dft", "energy_above_hull_meV_per_atom": 10, "magnetic_order": "none"}, "notes_on_the_results": {"notes": ["By Löwdin's projections in the DFT code, Sb1's valence shell holds 1.84 s and 4.75 p electrons, of which the p orbital along the axis of Vzz holds 1.58 electrons, and the two across it 1.59 each on average; Sb2's valence shell holds 1.82 s and 4.86 p electrons, of which the p orbital along the axis of Vzz holds 1.52 electrons, and the two across it 1.67 each on average. These counts move charge from anions to cations, so they compare only between sites with like neighbours, and to about 0.03 electron. In our tests an imbalance of under 0.2 electron followed the gradient poorly. In a few test crystals an s electron was worth about −19 mm/s of shift, and a p electron +1.", "The isomer shift is against InSb, from the density at the nucleus by a straight line that is fitted to the measured shifts of 16 sites. How well it ranks similar crystals hasn't been tested.", "The remaining notes are on the crystal's structure and ground state.", "In r²SCAN+rVV10, a gap as narrow as this crystal's is often half the real one, or less."]}, "run_times": {"this_property": ["r²SCAN+rVV10 single point with electric field gradients (5 atoms, 3,564 k-points): 2.4 min on 4 vCPUs (Intel Xeon).", "r²SCAN+rVV10 single point with electric field gradients on a coarser k-mesh as a check (5 atoms, 1,728 k-points): 41 s on 4 vCPUs (Intel Xeon).", "r²SCAN+rVV10 single point (5 atoms, 320 k-points): 28 s on 4 vCPUs (Intel Xeon).", "Together these used 14 vCPU-minutes."]}}